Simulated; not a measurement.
{"formula": "Y6SnGe2Se3", "space_group": "C2/m", "property": "orbital make-up of the electronic states", "method": {"name": "r²SCAN+rVV10, with Löwdin's projections of the states", "program": "our DFT code", "known_error": "In our tests on 61 crystals, our DFT code and VASP agreed within 0.05 eV on a centre and 1 point on a share nine times in ten, but another choice of orbitals often changes a share by 10 to 60% of itself, and typically moves a centre by 0.1 eV, or by 0.3 for an early metal's d and 0.7 for a metal's p."}, "notes": ["Our DFT code projects the states on free atoms' orbitals, made orthogonal by Löwdin's method, and our own script averages over energy, so counts and shares are approximate.", "A shell's centre is the mean energy of the middle 80% of its filled states, over all its element's atoms, and its marks are the means around their 10% and 90% points. Its count includes its share of the bonds, so a formally empty shell has one too.", "Energies are from the Fermi level, and states are counted down to −17 eV. A shell may have gaps between its marks, so its centre is a mean and needn't be a level. Weight in a distant band can pull a mark far out, and the centre too.", "Densities of states are of both spins, and are converged to about 5%, except beside narrow peaks and in dips. Those at the Fermi level are averaged over about 0.1 eV, so beside a steep edge they take in its tail.", "The rest of the states lies in shells that aren't named, such as most elements' outer s, or in no orbital, as between the atoms. Most metals' empty p shells aren't projected on, so their neighbours' counts and shares take in part of that weight.", "The d shell of Y is wide enough to take in part of the neighbours' states, so its weight in the filled states and at the Fermi level can be too high.", "These states are calculated without spin–orbit coupling, which would split Se 4p and Sn 5p."], "values": {"filled_shells": {"Y 4d": {"electrons_per_atom": 2.0, "centre_eV": -2.61, "lower_mark_eV": null, "upper_mark_eV": -0.5}, "Sn 5s": {"electrons_per_atom": 1.3, "centre_eV": -7.09, "lower_mark_eV": -7.6, "upper_mark_eV": -5.6}, "Sn 5p": {"electrons_per_atom": 3.2, "centre_eV": -1.4, "lower_mark_eV": -3.1, "upper_mark_eV": -0.4}, "Ge 4s": {"electrons_per_atom": 1.4, "centre_eV": -7.91, "lower_mark_eV": -8.3, "upper_mark_eV": -6.8}, "Ge 4p": {"electrons_per_atom": 3.3, "centre_eV": -1.47, "lower_mark_eV": -2.8, "upper_mark_eV": -0.6}, "Se 4p": {"electrons_per_atom": 4.7, "centre_eV": -4.18, "lower_mark_eV": -5.0, "upper_mark_eV": -3.0}}, "states_at_the_fermi_level_per_eV_per_atom": 0.17, "mean_states_per_eV_per_atom_in_ranges_from_the_fermi_level": {"−1.5 to 0 eV": 0.61, "−0.3 to 0 eV": 0.23, "0 to 0.3 eV": 0.15, "0 to 1.5 eV": 0.28}, "shares_at_the_fermi_level_percent": {"Y 4d": 60, "Sn 5p": 16, "Ge 4p": 15, "Se 4p": 6, "the rest": 2}, "states_at_the_fermi_level_per_eV_per_atom_of_its_element": {"Y 4d": 0.2, "Sn 5s": 0.001, "Sn 5p": 0.32, "Ge 4s": 0.001, "Ge 4p": 0.15, "Se 4p": 0.038}}, "structure": {"cell": {"a": 18.194, "b": 4.141, "c": 8.372, "beta": 103.53}, "sites": [["Y", "4i", 0.1692, 0, 0.0967], ["Y", "4i", 0.1712, 0, 0.5755], ["Y", "4i", 0.496, 0, 0.742], ["Sn", "2a", 0, 0, 0], ["Ge", "4i", 0.3331, 0, 0.6654], ["Se", "2c", 0, 0, 0.5], ["Se", "4i", 0.3339, 0, 0.1676]], "relaxed_in": "r²SCAN+rVV10", "starting_structure": "a calculated one from the Alexandria database"}, "ground_state": {"method": "r²SCAN+rVV10", "program": "our DFT code", "energy_above_hull_meV_per_atom": 46, "magnetic_order": "none"}, "notes_on_the_results": {"notes": ["Part of Y 4d lies far down, among the s bands, which pull its lower mark down to −8.0 eV, so that isn't given as a value.", "Within 1.5 eV of the Fermi level the density of states, per eV and atom and averaged over about 0.1 eV, is highest (0.98) at −1.40 eV. It stays above half of that from −1.83 to −0.43 eV, which reaches beyond those 1.5 eV. Within 1.5 eV of the Fermi level it is lowest (0.14) at +0.10 eV."]}, "run_times": {"this_property": ["Our DFT code, r²SCAN+rVV10 single point with density of states (12 atoms, 405 k-points, 2,048-point k-mesh for the density of states): 98 s on 16 vCPUs (AMD EPYC)."]}}